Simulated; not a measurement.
{"formula": "HgGeSe", "space_group": "P3m1", "property": "Seebeck coefficient against doping and temperature", "of": {"carriers": "holes"}, "method": {"name": "Boltzmann equation at a constant relaxation time, on r²SCAN's bands with spin–orbit coupling and without rVV10", "program": "The DFT code and BoltzTraP2 26.3.1", "known_error": "In our tests on six undoped semimetals at 300 K, it had the wrong sign in four, and missed the measured coefficients by 9 to 177 μV/K. In later tests with the DFT code on ScAs and WSi₂, whose bands overlap by over 1 eV, it had the right signs, and missed their small coefficients by up to 7 μV/K. In our tests on 18 doped crystals with gaps under 1 eV in r²SCAN, it missed 76 measured coefficients by 24 μV/K in the median, and nine in ten by under 100."}, "notes": ["BoltzTraP2 interpolated the bands from 517 k-points that symmetry leaves distinct, and misses further points near the edges by about 1 meV.", "The undoped values hang on the gap, and the coefficient above all on the assumption that electrons and holes have the same relaxation time.", "Each mass is that of one parabolic band with as many holes and the same conductivity or Seebeck coefficient. Those are of the holes alone, and count the undoped crystal's own among them.", "The values without an axis are for grains of all orientations side by side.", "While one sign of carrier conducts, the coefficient depends on how the relaxation time changes with energy, and not on its length. The second set of values has scattering in proportion to the density of states, which in doped crystals missed measurements by more, nearly always falling short, and sometimes had the wrong sign.", "The highest power factor is sought among the dopings of 10¹⁷ to 10²¹ per cm³ that give the coefficient the carriers' own sign, and leave the Fermi level within 0.5 eV of the gap.", "Doping only moves the Fermi level in the static crystal's bands, which is crude at 10²¹ per cm³. Phonon drag and polarons are left out, and whether the crystal can be so doped or so heated isn't calculated.", "The remaining notes are on the crystal's structure and ground state.", "With spin–orbit coupling a gap in r²SCAN+rVV10 is usually too narrow, so it needn't be nearer the real one than the gap without."], "caution": "Some of these results are doubtful; see the notes after them.", "structure": {"cell": {"a": 3.623, "c": 7.21}, "sites": [["Hg", "1a", 0, 0, 0], ["Ge", "1b", "1/3", "2/3", 0.3781], ["Se", "1c", "2/3", "1/3", 0.5767]], "relaxed_in": "r²SCAN+rVV10", "starting_structure": "a calculated one from the Alexandria database"}, "values": {"net_doping_per_cm3": [1e+18, 1e+19, 1e+20, 1e+21], "seebeck_coefficient_microvolt_per_K": {"300 K": [27, 212, 93, 20], "600 K": [-35, 27, 142, 40], "900 K": [-46, -24, 118, 61]}, "seebeck_coefficient_with_scattering_by_density_of_states_microvolt_per_K": {"300 K": [6, 168, 61, 8], "600 K": [-39, 6, 99, 17], "900 K": [-36, -22, 75, 28]}, "seebeck_coefficient_by_axis_microvolt_per_K": {"a": {"300 K": [-289, 49, 112, 29], "600 K": [-232, -210, 117, 58], "900 K": [-208, -201, -28, 84]}, "c": {"300 K": [219, 236, 90, 17], "600 K": [133, 168, 146, 35], "900 K": [103, 119, 160, 53]}}, "conductivity_over_relaxation_time_1e18_per_ohm_m_s": {"300 K": [0.49, 1.1, 9.0, 62], "600 K": [3.2, 3.2, 8.8, 61], "900 K": [7.5, 7.4, 10, 60]}, "conductivity_over_relaxation_time_by_axis_1e18_per_ohm_m_s": {"a": {"300 K": [0.28, 0.21, 1.6, 21], "600 K": [2.2, 1.8, 1.9, 21], "900 K": [5.4, 5.0, 3.4, 21]}, "c": {"300 K": [0.92, 2.8, 24, 140], "600 K": [5.2, 6.0, 23, 140], "900 K": [12, 12, 24, 140]}}, "undoped_seebeck_coefficient_microvolt_per_K": {"300 K": -38, "600 K": -42, "900 K": -48}, "undoped_seebeck_coefficient_with_scattering_by_density_of_states_microvolt_per_K": {"300 K": -47, "600 K": -44, "900 K": -38}, "undoped_seebeck_coefficient_by_axis_microvolt_per_K": {"a": {"300 K": -303, "600 K": -234, "900 K": -209}, "c": {"300 K": 179, "600 K": 128, "900 K": 101}}, "undoped_conductivity_over_relaxation_time_1e18_per_ohm_m_s": {"300 K": 0.5, "600 K": 3.2, "900 K": 7.5}, "undoped_conductivity_over_relaxation_time_by_axis_1e18_per_ohm_m_s": {"a": {"300 K": 0.34, "600 K": 2.3, "900 K": 5.4}, "c": {"300 K": 0.83, "600 K": 5.1, "900 K": 12}}, "undoped_carriers_of_each_sign_per_cm3": {"300 K": 2.2e+18, "600 K": 1.5e+19, "900 K": 3.9e+19}, "fermi_level_below_the_valence_band_top_eV": {"300 K": [-0.05, -0.01, 0.09, 0.44], "600 K": [-0.06, -0.04, 0.07, 0.44], "900 K": [-0.06, -0.05, 0.04, 0.43]}, "conductivity_mass_in_electron_masses": {"300 K": [0.28, 0.28, 0.31, 0.45], "600 K": [0.31, 0.31, 0.33, 0.46], "900 K": [0.34, 0.34, 0.36, 0.47]}, "seebeck_mass_in_electron_masses": {"300 K": [0.69, 0.69, 0.71, 0.66], "600 K": [0.7, 0.7, 0.7, 0.68], "900 K": [0.69, 0.69, 0.69, 0.69]}, "highest_power_factor_over_relaxation_time_1e10_W_per_m_K2_s": {"300 K": 8.3, "600 K": 19, "900 K": 29}, "doping_at_that_power_factor_per_cm3": {"300 K": 5e+19, "600 K": 2e+20, "900 K": 3e+20}, "seebeck_coefficient_at_that_power_factor_microvolt_per_K": {"300 K": 128, "600 K": 120, "900 K": 108}, "gap_of_these_bands_eV": 0.1}, "ground_state": {"method": "r²SCAN+rVV10", "program": "dft", "energy_above_hull_meV_per_atom": 97, "magnetic_order": "none"}, "notes_on_the_results": {"notes": ["The undoped crystal's own electrons and holes change the coefficient by 10 μV/K or more up to 10¹⁹ per cm³ at 300 K, up to 10²⁰ at 600 K and up to 10²⁰ at 900 K, and the second set's often at heavier doping and lower temperature too. Those values, of which some even have their sign reversed, hang on the gap, and on giving electrons and holes the same relaxation time. r²SCAN usually makes a gap too narrow. HSE06 gives these bands a gap of 0.20 eV.", "The bands have a gap of 0.10 eV, against a gap of 0.22 eV without spin–orbit coupling. A narrow gap or an overlap can change much with the method, and these results with it.", "Within 0.3 eV of their top, the valence bands have maxima at a point near k = (0.04, 0.02, 0) (one valley, in one spin–orbit branch). Here k is in the reciprocal axes of the conventional cell. Valleys with a barrier of under 15 meV between them count as one. Where the coupling parts the spins, a valley that is named for a point may lie beside it.", "The remaining notes are on the crystal's structure and ground state.", "Another structure of this formula, one from Alexandria in space group P2_1/m, lies 25 meV per atom below the crystal.", "In r²SCAN+rVV10, a gap as narrow as this crystal's is often half the real one, or less."]}, "run_times": {"this_property": ["r²SCAN single point, 2 runs (3 atoms): 7 s (196 k-points) and 9 s (500 k-points) on 4 vCPUs (AMD EPYC).", "r²SCAN single point with band energies, 4 runs (3 atoms, 375 k-points): from 8 s (bands at 23 k-points) to 18 s (bands at 208 k-points) on 4 vCPUs (AMD EPYC), summing to 43 s.", "r²SCAN+SOC single point with band energies (3 atoms, 243 k-points, bands at 58 k-points): 19 s on 4 vCPUs (AMD EPYC).", "r²SCAN+SOC single point with band energies, 3 runs (3 atoms, 243 k-points): from 8 s (bands at 150 k-points) to 11 s (bands at 158 k-points) on 16 vCPUs (AMD EPYC), summing to 27 s.", "BoltzTraP2, band interpolation and Boltzmann transport (3 atoms, 6 bands, 517 irreducible k-points): 38 s on 4 vCPUs (AMD EPYC).", "BoltzTraP2, band interpolation and search for valleys (3 atoms, 6 bands, 517 irreducible k-points): 35 s on 4 vCPUs (AMD EPYC).", "Together these used 17 vCPU-minutes."]}}